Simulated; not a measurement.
{"formula": "MgGa2SiN4", "space_group": "I-42m", "property": "lattice thermal conductivity", "of": {"temperature_K": 600}, "method": {"name": "the phonons' Boltzmann equation with three-phonon, four-phonon and isotope scattering, and wave-like tunnelling between branches, on forces from r²SCAN", "program": "The DFT code, phono3py 4.13 and FourPhonon 1.3, with our own scripts for the force constants", "known_error": "In our test of r²SCAN near 300 K on 44 crystals that are bonded in three dimensions, it lay typically 13% above single crystals' measured values and 50% above polycrystals', and one in ten was off by a factor of 2."}, "notes": ["The crystal is taken as perfectly ordered, and any mixing of its elements on one kind of site, as in a solid solution, would usually lower the conductivity, and greatly if their masses differ widely.", "The conductivity is a mean over directions, for the perfect lattice as it is at 0 K, whether or not that survives to this temperature.", "The force constants were fitted to the forces in 140 randomly displaced supercells, with Born charges found by perturbation theory with r²SCAN.", "The strongest bonds set the cubic forces' share, which says little of a loosely held atom.", "The carriers' medians are weighted by the heat that each mode carries, and that of the free path needn't be the product of the other two. These medians follow whichever modes still carry the heat, so more scattering can raise them.", "Branches are counted from the lowest at each wavevector.", "The phonons' mesh has 1,210 wavevectors, and a listed mode's share of the heat is that of all its equivalent wavevectors together. The modes nearest Γ also stand for the longer waves that the mesh misses, so their shares, and those of the lowest frequencies, depend on the mesh.", "Tunnelling between branches is in the conductivity, and is left out of the shares of the heat and of the medians.", "The grains' walls are taken to scatter every phonon. The values by axis within one grain have the bulk crystal's tunnelling.", "Wavevectors q are in the reciprocal axes of the conventional cell.", "The remaining notes are on the crystal's structure and ground state.", "The gap in r²SCAN is typically 20 to 30% too narrow, by our tests."], "structure": {"cell": {"a": 4.538, "c": 8.505}, "sites": [["Mg", "2a", 0, 0, 0], ["Ga", "4d", 0, 0.5, 0.25], ["Si", "2b", 0, 0, 0.5], ["N", "8i", 0.2211, 0.2211, 0.3793]], "relaxed_in": "r²SCAN", "starting_structure": "a calculated one from the Alexandria database"}, "values": {"conductivity_W_per_m_K": 36, "conductivity_by_axis_W_per_m_K": {"a": 37, "b": 37, "c": 33}, "isotopically_pure_conductivity_W_per_m_K": 37, "conductivity_in_100_nm_grains_W_per_m_K": 17, "conductivity_by_axis_within_one_100_nm_grain_W_per_m_K": {"a": 18, "b": 18, "c": 15}, "frequency_below_which_heat_is_carried_in_100_nm_grains_cm-1": {"50%": 139, "90%": 287}, "percent_of_heat_by_the_lowest_three_branches_in_100_nm_grains": 73, "lattice_thermal_diffusivity_mm2_per_s": 11, "isochoric_heat_capacity_MJ_per_m3_K": 3.34, "heat_carriers": {"median_free_path_nm": 100, "median_speed_km_per_s": 4.8, "median_lifetime_ps": 19, "percent_of_heat_capacity_that_carries_half_the_heat": 0.93}, "frequency_below_which_heat_is_carried_cm-1": {"50%": 106, "90%": 212}, "percent_of_heat_by_frequency_cm-1": {"0 to 50": 13, "50 to 100": 35, "100 to 150": 29, "150 to 200": 12, "200 to 250": 4, "250 to 300": 4, "over 300": 4}, "percent_of_heat_by_branch": {"1": 36, "2": 25, "3": 25, "4": 3, "5": 2, "6": 1, "7 to 24": 8}, "modes_that_carry_the_most_heat": [{"branch": 3, "at": "q = (1/11, 0, 0)", "equivalent_wavevectors": 4, "frequency_cm-1": 53, "speed_km_per_s": 7.9, "lifetime_ps": 95, "percent_of_heat": 4.4}, {"branch": 1, "at": "q = (1/11, 0, 0)", "equivalent_wavevectors": 4, "frequency_cm-1": 33, "speed_km_per_s": 5.0, "lifetime_ps": 230, "percent_of_heat": 4.4}, {"branch": 3, "at": "q = (1/11, 0, 1/5)", "equivalent_wavevectors": 8, "frequency_cm-1": 91, "speed_km_per_s": 8.5, "lifetime_ps": 32, "percent_of_heat": 3.3}, {"branch": 3, "at": "q = (0, 0, 1/5)", "equivalent_wavevectors": 2, "frequency_cm-1": 57, "speed_km_per_s": 7.2, "lifetime_ps": 100, "percent_of_heat": 2.5}, {"branch": 2, "at": "q = (1/11, 0, 0)", "equivalent_wavevectors": 4, "frequency_cm-1": 40, "speed_km_per_s": 5.9, "lifetime_ps": 90, "percent_of_heat": 2.3}, {"branch": 1, "at": "q = (2/11, 1/11, 1/5)", "equivalent_wavevectors": 16, "frequency_cm-1": 72, "speed_km_per_s": 5.3, "lifetime_ps": 40, "percent_of_heat": 2.3}, {"branch": 2, "at": "q = (1/11, 1/11, 1/5)", "equivalent_wavevectors": 8, "frequency_cm-1": 58, "speed_km_per_s": 4.8, "lifetime_ps": 60, "percent_of_heat": 1.8}, {"branch": 3, "at": "q = (1/11, 1/11, 0)", "equivalent_wavevectors": 4, "frequency_cm-1": 80, "speed_km_per_s": 8.2, "lifetime_ps": 36, "percent_of_heat": 1.6}], "heat_capacity_weighted_anharmonic_linewidth_percent_of_frequency": 0.9, "cubic_forces_at_classical_thermal_displacements_percent_of_harmonic": 19, "four_phonon_percent_of_heat_carrying_phonons_scattering": 5, "tunnelling_percent_of_conductivity": 1}, "ground_state": {"method": "r²SCAN", "program": "dft", "energy_above_hull_meV_per_atom": 29, "magnetic_order": "none"}, "notes_on_the_results": {"notes": ["The conductivity would be 5% higher without four-phonon scattering, and unchanged in the relaxation-time approximation.", "Our own correction for the longest sound waves, which phono3py's mesh samples poorly, gives 12% of the conductivity.", "By the fitted force constants, the lowest optical mode at Γ is 212 cm⁻¹, moving the atoms mostly along c, with 97% of its kinetic energy on Ga; and the lowest mode of the waves that double the cell, at q = (1/2, 1/2, 0), is 147 cm⁻¹, moving the atoms mostly along c, with 74% of its kinetic energy on Ga and 15% on N.", "A separate calculation of its harmonic spectrum, by frozen waves, found no imaginary mode at its own wavevectors."]}, "run_times": {"this_property": ["Drawing of randomly displaced supercells: 1 s on 4 vCPUs (Intel Xeon).", "r²SCAN single point, 144 runs: from 6 s (24 atoms, 9 k-points) to 22 s (40 atoms, 16 k-points) on 4 vCPUs (AMD EPYC), summing to 28 min.", "r²SCAN DFPT permittivity and Born charges with their ground state (8 atoms, 5×5×5 k-mesh, further k-points of its own for the field's response): 12 s on 4 vCPUs (AMD EPYC).", "phono3py and FourPhonon, phonon Boltzmann transport with three-phonon scattering and randomly sampled four-phonon processes, after a fit of force constants to given forces (8 atoms, 1,210 three-phonon q-points): 2.6 min on 16 vCPUs (Intel Xeon).", "Together these used 2.6 vCPU-hours."]}}